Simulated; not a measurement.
{"formula": "KBePO4", "space_group": "Pna2_1", "property": "orbital make-up of the electronic states", "method": {"name": "r²SCAN, with Löwdin's projections of the states", "program": "our DFT code", "known_error": "In our tests on 61 crystals, our DFT code and VASP agreed within 0.05 eV on a centre and 1 point on a share nine times in ten, but another choice of orbitals often changes a share by 10 to 60% of itself, and typically moves a centre by 0.1 eV, or by 0.3 for an early metal's d and 0.7 for a metal's p."}, "notes": ["Our DFT code projects the states on free atoms' orbitals, made orthogonal by Löwdin's method, and our own script averages over energy, so counts and shares are approximate.", "A shell's centre is the mean energy of the middle 80% of its filled states, over all its element's atoms, and its marks are the means around their 10% and 90% points. Its count includes its share of the bonds, so a formally empty shell has one too.", "What a shell has below the lowest energy that is counted, as in the 2s bands of N, O and F, is left out, so its count can be short.", "Energies are from the valence-band top, and states are counted down to −12 eV, or −17 for K 3p. A shell may have gaps between its marks, so its centre is a mean and needn't be a level. Weight in a distant band can pull a mark far out, and the centre too.", "The shares of the highest filled and the lowest empty state are means over any states that are degenerate with them. Those within 0.3 eV can differ, since a flatter band nearby can outweigh that state.", "The remaining notes are on the crystal's structure and ground state.", "The gap in r²SCAN is typically 20 to 30% too narrow, by our tests."], "caution": "Some of these results are doubtful; see the notes after them.", "structure": {"cell": {"a": 8.342, "b": 8.503, "c": 4.93}, "sites": [["K", "4a", 0.0019, 0.2133, 0], ["Be", "4a", 0.1836, 0.4113, 0.5112], ["P", "4a", 0.191, 0.5813, 0.0126], ["O", "4a", 0.009, 0.5914, 0.0126], ["O", "4a", 0.241, 0.2388, 0.6096], ["O", "4a", 0.2474, 0.043, 0.2255], ["O", "4a", 0.2486, 0.4513, 0.2085]], "relaxed_in": "r²SCAN", "starting_structure": "a measured one from the Crystallography Open Database"}, "values": {"filled_shells": {"K 3p": {"electrons_per_atom": 6.0, "centre_eV": -11.23, "lower_mark_eV": -11.3, "upper_mark_eV": -11.2}, "P 3p": {"electrons_per_atom": 1.1, "centre_eV": -5.19, "lower_mark_eV": -6.4, "upper_mark_eV": -2.5}, "O 2p": {"electrons_per_atom": 5.1, "centre_eV": -2.73, "lower_mark_eV": -6.5, "upper_mark_eV": -0.5}}, "shares_within_0.3_eV_of_the_valence_band_top_percent": {"O 2p": 98, "the rest": 2}, "shares_within_0.3_eV_of_the_conduction_band_bottom_percent": {"O 2p": 2, "the rest": 98}, "shares_of_the_highest_filled_state_percent": {"O 2p": 99, "the rest": 1}, "shares_of_the_lowest_empty_state_percent": {"O 2p": 1, "the rest": 99}}, "ground_state": {"method": "r²SCAN", "program": "our DFT code", "energy_above_hull_meV_per_atom": 0, "magnetic_order": "none"}, "notes_on_the_results": {"notes": ["The highest energy at which K 3p holds most of the states is −11.14 eV, and the next band begins 2.20 eV above that.", "The rest of the states lies in shells that aren't named, such as most elements' outer s, or in no orbital, as between the atoms. At the conduction-band bottom it is so large that the named shells are a poor description. Most metals' empty p shells aren't projected on, so their neighbours' counts and shares take in part of that weight."]}, "run_times": {"this_property": ["Our DFT code, r²SCAN single point with density of states (28 atoms, 45 k-points, 539-point k-mesh for the density of states): 50 s on 16 vCPUs (AMD EPYC)."]}}